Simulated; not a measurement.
{"formula": "C10H10Br6N2O2U", "space_group": "P-1", "property": "band gap", "method": {"name": "HSE06, without phonons or spin–orbit coupling, but for the values that name the coupling", "program": "dft", "known_error": ""}, "notes": ["The change that spin–orbit coupling makes to the gap is from HSE06 made self-consistent with it.", "Coordinates of k are in the reciprocal axes of the conventional cell."], "structure": {"cell": {"a": 7.086, "b": 7.99, "c": 9.318, "alpha": 90.46, "beta": 105.55, "gamma": 107.79}, "sites": [["N", "2i", 0.454, 0.2464, 0.7884], ["H", "2i", 0.124, 0.2476, 0.4581], ["H", "2i", 0.2516, 0.0413, 0.6333], ["H", "2i", 0.341, 0.5443, 0.0603], ["H", "2i", 0.4528, 0.3199, 0.2195], ["H", "2i", 0.498, 0.8409, 0.1429], ["U", "1a", 0, 0, 0], ["C", "2i", 0.2388, 0.2979, 0.5646], ["C", "2i", 0.3075, 0.1832, 0.6584], ["C", "2i", 0.3257, 0.478, 0.6092], ["C", "2i", 0.4599, 0.5805, 0.1664], ["C", "2i", 0.4771, 0.5405, 0.7451], ["O", "2i", 0.1855, 0.2038, 0.9889], ["Br", "2i", 0.2195, 0.816, 0.8809], ["Br", "2i", 0.2372, 0.9864, 0.2917], ["Br", "2i", 0.2479, 0.6411, 0.4821]], "relaxed_in": "r²SCAN+rVV10", "starting_structure": "a measured one from the Crystallography Open Database"}, "values": {"band_gap_eV": 3.65, "gap_type": "indirect", "valence_top_at": "zone-boundary point k = (0.5, 0, −0.5)", "conduction_bottom_at": "zone-boundary point k = (0, 0, 0.5)", "least_direct_gap_eV": 3.69, "least_direct_gap_at": "zone-boundary point k = (0.5, 0, −0.5)", "band_gap_with_spin_orbit_eV": 3.3, "gap_type_with_spin_orbit": "indirect, but nearly direct", "least_direct_gap_with_spin_orbit_eV": 3.32}, "ground_state": {"method": "r²SCAN+rVV10", "program": "dft", "energy_above_hull_meV_per_atom": 193, "band_gap_eV": 2.35, "band_gap_with_spin_orbit_eV": 2.11, "magnetic_order": "none"}, "notes_on_the_results": {"notes": ["A uranyl group also absorbs light from about 2.5 eV (Skrodzki et al., 2018, Sci. Rep. 8, 11629), by an excitation within the group, which a band gap leaves out."]}, "run_times": {"this_property": ["HSE06 single point with band energies (31 atoms, 24 k-points, bands at 5 k-points): 3.8 min on 32 vCPUs (Intel Xeon).", "HSE06 single point with band energies (31 atoms, 12 k-points, bands at 3 k-points): 2.3 min on 16 vCPUs (Intel Xeon).", "HSE06+SOC single point with band energies (31 atoms, 12 k-points, bands at 3 k-points): 14 min on 32 vCPUs (Intel Xeon).", "Together these used 10 vCPU-hours."]}}